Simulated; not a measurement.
{"formula": "Cs2KLiTe2", "space_group": "Ibam", "property": "effective masses", "method": {"name": "r²SCAN+rVV10 without spin–orbit coupling or phonons, as the bare bands' conductivity masses, averaged over each edge's carriers at 300 K", "program": "The DFT code and BoltzTraP2 26.3.1", "known_error": "In our tests against HSE06 with spin–orbit coupling, r²SCAN's mean masses were 8% off for the electrons of 12 semiconductors and 13% off for the holes of nine, which were mostly too light."}, "notes": ["A carrier's mass is the harmonic mean over directions.", "The distance to the next band is the least at one k-point, among the states within 0.1 eV of the edge.", "Spin–orbit coupling on its heavy atoms can change the masses markedly.", "Coordinates of k are in the reciprocal axes of the conventional cell.", "The remaining notes are on the crystal's structure and ground state.", "The gap in r²SCAN+rVV10 is typically 20 to 30% too narrow, by our tests.", "With spin–orbit coupling a gap in r²SCAN+rVV10 is usually too narrow, so it needn't be nearer the real one than the gap without."], "structure": {"cell": {"a": 7.791, "b": 16.601, "c": 7.502}, "sites": [["Cs", "8j", 0.2491, 0.3294, 0], ["K", "4a", 0, 0, 0.25], ["Li", "4b", 0.5, 0, 0.25], ["Te", "8j", 0.2089, 0.5988, 0]], "relaxed_in": "r²SCAN+rVV10", "starting_structure": "a calculated one from the Alexandria database"}, "values": {"electron_mass_mₑ": 0.28, "electron_masses_by_direction_mₑ": {"along a": 0.25, "along b": 0.28, "along c": 0.32}, "electron_density_of_states_mass_mₑ": 0.28, "effective_density_of_conduction_states_at_300_K_per_cm3": 3.6e+18, "conduction_bottom_at": "Γ", "distance_to_the_next_conduction_band_eV": 0.14, "hole_mass_mₑ": 1.9, "hole_masses_by_direction_mₑ": {"along c": 0.77, "along a": 7.4, "along b": 7.4}, "hole_density_of_states_mass_mₑ": 4.1, "effective_density_of_valence_states_at_300_K_per_cm3": 2.1e+20, "valence_top_at": "zone-boundary point k = (0, 1, 0)", "distance_to_the_next_valence_band_eV": 0.0}, "ground_state": {"method": "r²SCAN+rVV10", "program": "dft", "energy_above_hull_meV_per_atom": 40, "magnetic_order": "none"}, "run_times": {"this_property": ["r²SCAN+rVV10 single point with band energies, 6 runs (12 atoms, 3×3×3 k-mesh): from 12 s (bands at 26 k-points) to 28 s (bands at 320 k-points) on 16 vCPUs, summing to 1.8 min.", "BoltzTraP2, band interpolation and Boltzmann transport (12 atoms, 8 bands, 572 irreducible k-points): 13 s on 4 vCPUs (Intel Xeon).", "Together these used 30 vCPU-minutes."]}}